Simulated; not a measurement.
{"material": "amorphous SiO₂/largely crystalline HfO₂ with an oxide layer of 75% Gd and 25% Sr", "family": "dipole layers between amorphous silica and largely crystalline hafnia", "design": {"dopant": "Sr", "codopant": "Gd", "share": 75}, "added_cations_1e14_per_cm2": {"Gd": 5.44, "Sr": 1.81}, "method": "Learned potentials made this structure. NEP89 quenched the two films, and PET-MAD relaxed them, and then, with every mass set to 25 u, melted the middle of the stack at 5000 K, held it at 3200 K for 4.5 ps, cooled it to 1400 K in 9 ps and then to 100 K, and relaxed it. r²SCAN in VASP at 420 eV (PAW, Γ point, dipole correction) then relaxed it for up to 12 steps, towards 0.12 eV/Å. Atoms tagged 0 stayed where the potentials put them, and those tagged 2 moved as one body. A threshold shift is the vacuum step of a blank, which is the same stack with a layer of HfO₂, less this stack's. The learned potential is poor for open 4f shells, so it melted Y in place of Gd, and only the DFT relaxation tells the two apart. There Gd is trivalent, with its 4f electrons held in the core, so their levels are left out of the gap. Our DFT code has no PAW file of Eu, Gd or Yb with 4f in the core, so VASP calculated these cells. The undoped ones are our DFT code's.", "check_against_measurements": "This method missed its check: for six elements, differences between mean shifts were 0.32 V off, where 0.25 was allowed and predicting no change gives 0.44. That supports a large change's direction, and not its size. The other quantities are unchecked. Measured with Gd alone, in other stacks: about −0.35 V from a cap of unknown dose, though +0.11 V without the gate's silicon overlayer (Caraveo-Frescas et al., Applied Physics Letters, 2012). Measured with Sr alone, in other stacks: the most negative of five caps of unknown dose (Kirsch et al., Applied Physics Letters, 2008), whose shifts were 0.25 to 0.6 V in size (Sivasubramani et al., VLSI Symposium 2007).", "limits": "There is no silicon channel, gate metal or fixed charge, and the layer was put at the interface by hand. The potentials have no explicit long-range electrostatics. PET-MAD's energies favour large dipoles more than r²SCAN's do, so it probably exaggerates differences between layers. The slab's free faces can set its gap. The melt's height is fixed by an assumed volume for each oxide, which the added thickness mostly repeats.", "note": "This is one small glass. Its step scatters from glass to glass by 0.6 to 1.2 V, depending on the layer, so only the mean of many is a prediction. A state's shares are of its weight inside VASP's PAW spheres, and another division would give other shares.", "zero_of_the_shifts": "The blank only adds HfO₂ to HfO₂, which should shift nothing, yet its vacuum step lies 0.26 ± 0.05 V from that of the stack with no layer, for an unknown cause. So the zero of these shifts is unsure by about that much, and those from the blank were mostly more negative than the measured ones.", "threshold_shift_of_all_cells_V": {"mean": -0.618, "standard_error": 0.074, "cells": 128, "mean_from_the_stack_with_no_layer": -0.353}, "r2SCAN": {"vacuum_step_hafnia_less_silica_eV": -1.318, "slab_gap_eV": 3.991, "highest_filled_state_shares": {"O": 0.97, "Si": 0.0, "Hf": 0.0, "Gd": 0.03, "Sr": 0.0}, "lowest_empty_state_shares": {"O": 0.14, "Si": 0.0, "Hf": 0.86, "Gd": 0.0, "Sr": 0.0}, "threshold_shift_V": 0.173, "largest_force_left_eV_per_angstrom": 0.28, "dopants": {"Gd": {"effective_coordination_number": 5.58, "oxygen_bond_angstrom": 2.295, "share_of_its_oxygens_on_Si": 0.21, "share_of_its_oxygens_on_Hf": 0.79}, "Sr": {"effective_coordination_number": 3.87, "oxygen_bond_angstrom": 2.449, "share_of_its_oxygens_on_Si": 0.33, "share_of_its_oxygens_on_Hf": 0.78}}, "Si_O_Si_bridges": 44, "oxygens_on_one_Si": 8, "O_O_bonds": 0}, "structure_from_the_learned_potentials": {"cell_angstrom": [10.5, 10.5, 29.0], "elements": "O O O O O O O O O Si O O Si Si O Si Si Si O O O O O O O Si O O O O O Si O O O O O O O O O O Si Si Si O Si O O O Si O O O Si Si O O Si Si Si O Si O Si Si O O Si O Si Si O Hf O O Hf Hf Hf O O Hf Hf O O O O Hf O O O O Hf Hf Hf Hf Hf O O O O Hf Hf O O O Hf O Hf O O O Hf Hf O O Hf O O Hf O Hf O O O Hf Hf O O O O O O Hf O O O O O O O O O O O O Gd O Gd O O O Sr Sr Gd O Gd O O O Gd O Gd", "tags": "0110111011010100010100100010011100100001110011011111110100010000010011112111221212211112112211111122211222221222112122222212122111112212221211111111111111111111111", "positions_angstrom": [[2.528, 2.356, 7.69], [2.976, 8.432, 10.769], [9.318, 0.686, 10.288], [9.384, 2.866, 5.418], [2.838, 3.278, 11.918], [0.573, 4.605, 11.592], [9.329, 8.777, 13.452], [5.701, 1.542, 8.076], [4.733, 1.973, 10.645], [1.751, 8.08, 9.809], [9.777, 0.232, 5.687], [0.822, 6.951, 10.534], [1.121, 2.605, 8.464], [9.532, 2.451, 13.434], [4.651, 5.591, 5.148], [5.046, 5.304, 8.302], [5.757, 1.38, 6.463], [9.831, 9.775, 9.695], [10.267, 6.33, 7.503], [8.501, 2.198, 12.234], [6.161, 8.542, 7.805], [0.676, 4.146, 8.308], [4.751, 9.552, 12.528], [8.3, 8.687, 6.136], [2.06, 7.514, 8.288], [2.782, 2.344, 6.072], [2.529, 8.434, 13.462], [6.246, 7.569, 5.362], [6.214, 5.723, 7.27], [9.094, 8.706, 10.67], [0.913, 9.484, 9.759], [10.247, 5.848, 10.981], [2.756, 3.814, 5.384], [6.211, 10.37, 5.988], [7.243, 2.251, 9.986], [10.495, 1.789, 7.623], [9.468, 9.701, 8.142], [2.093, 6.323, 5.979], [4.251, 1.66, 5.85], [5.648, 9.025, 10.162], [1.172, 2.387, 10.089], [6.963, 6.764, 10.042], [6.706, 8.83, 6.308], [8.045, 3.649, 6.004], [3.577, 8.265, 12.292], [5.413, 3.868, 12.428], [3.29, 5.213, 5.966], [7.096, 8.177, 12.284], [0.548, 2.379, 12.797], [4.673, 6.688, 9.063], [4.354, 2.695, 12.077], [5.482, 4.028, 9.202], [7.029, 0.196, 11.704], [9.232, 6.516, 12.101], [1.117, 7.121, 7.017], [8.016, 1.301, 11.014], [1.428, 1.684, 5.423], [7.371, 4.934, 5.176], [9.78, 4.975, 8.269], [1.284, 3.144, 11.543], [6.162, 5.963, 5.665], [6.855, 2.518, 6.027], [9.676, 9.382, 6.571], [8.59, 4.231, 7.444], [10.389, 1.69, 5.991], [5.969, 7.711, 9.227], [3.717, 4.89, 7.497], [0.492, 8.458, 6.326], [6.123, 9.359, 11.638], [9.331, 5.282, 9.781], [5.733, 2.436, 9.432], [8.742, 8.105, 12.124], [3.607, 9.13, 23.852], [3.696, 4.437, 17.933], [5.132, 3.173, 18.671], [5.658, 0.287, 18.219], [1.858, 2.729, 23.422], [1.858, 7.978, 23.42], [8.814, 2.811, 16.053], [7.109, 6.689, 23.788], [3.661, 5.518, 20.07], [3.607, 5.314, 22.321], [5.358, 7.977, 23.42], [3.766, 0.082, 15.982], [6.233, 5.752, 14.376], [7.203, 2.776, 19.994], [2.285, 3.094, 18.479], [0.111, 0.065, 22.321], [1.599, 8.4, 18.383], [2.058, 5.725, 17.972], [0.105, 3.88, 23.845], [5.356, 9.445, 22.032], [1.696, 1.608, 19.709], [5.552, 1.541, 19.741], [5.294, 6.934, 19.609], [0.08, 9.678, 18.01], [7.059, 4.212, 18.496], [6.996, 5.51, 20.179], [0.108, 6.69, 23.788], [3.609, 1.44, 23.794], [1.858, 4.194, 22.03], [7.195, 9.412, 18.444], [5.103, 0.171, 14.586], [8.86, 9.448, 22.028], [1.86, 1.467, 21.84], [8.861, 6.719, 21.834], [8.858, 2.727, 23.415], [0.109, 9.132, 23.846], [8.887, 1.625, 19.675], [7.105, 3.878, 23.841], [5.354, 1.466, 21.834], [7.109, 1.438, 23.785], [8.724, 6.794, 19.755], [2.055, 6.887, 19.647], [5.358, 6.716, 21.837], [6.217, 9.057, 14.791], [5.356, 2.728, 23.415], [8.857, 4.197, 22.027], [8.863, 1.469, 21.832], [0.107, 5.313, 22.32], [1.86, 6.716, 21.837], [7.108, 0.062, 22.319], [0.07, 2.826, 19.932], [3.608, 3.881, 23.848], [10.395, 9.406, 16.083], [7.107, 5.314, 22.32], [3.608, 0.063, 22.326], [0.159, 5.934, 20.101], [1.637, 0.562, 17.964], [4.468, 6.945, 12.261], [7.112, 3.873, 16.433], [3.599, 0.665, 20.039], [1.861, 9.442, 22.028], [8.859, 7.98, 23.416], [7.236, 0.249, 20.203], [3.608, 6.689, 23.792], [0.108, 1.439, 23.792], [5.355, 4.195, 22.026], [3.683, 8.117, 19.865], [7.108, 9.13, 23.845], [8.763, 2.995, 18.118], [0.142, 3.45, 16.352], [8.68, 5.569, 18.202], [8.751, 0.393, 17.93], [6.992, 8.012, 19.887], [5.369, 8.247, 17.875], [3.635, 9.708, 18.135], [9.506, 1.345, 14.668], [5.682, 3.66, 14.783], [9.293, 8.499, 19.007], [6.679, 1.296, 15.123], [8.948, 3.74, 14.214], [2.085, 1.977, 15.887], [0.737, 7.75, 14.662], [6.207, 7.22, 16.014], [4.374, 1.791, 13.444], [0.198, 4.35, 18.342], [3.868, 3.82, 16.06], [5.477, 5.668, 17.921], [0.089, 0.263, 20.103], [6.235, 5.917, 12.102], [7.801, 8.478, 16.751], [8.343, 9.921, 15.165]]}, "structure_after_r2SCAN": {"cell_angstrom": [10.5, 10.5, 29.0], "elements": "O O O O O O O O O Si O O Si Si O Si Si Si O O O O O O O Si O O O O O Si O O O O O O O O O O Si Si Si O Si O O O Si O O O Si Si O O Si Si Si O Si O Si Si O O Si O Si Si O Hf O O Hf Hf Hf O O Hf Hf O O O O Hf O O O O Hf Hf Hf Hf Hf O O O O Hf Hf O O O Hf O Hf O O O Hf Hf O O Hf O O Hf O Hf O O O Hf Hf O O O O O O Hf O O O O O O O O O O O O Gd O Gd O O O Sr Sr Gd O Gd O O O Gd O Gd", "tags": "0110111011010100010100100010011100100001110011011111110100010000010011112111221212211112112211111122211222221222112122222212122111112212221211111111111111111111111", "positions_angstrom": [[2.528, 2.356, 7.69], [3.073, 8.419, 10.737], [9.406, 0.705, 10.255], [9.384, 2.866, 5.418], [2.991, 3.368, 11.828], [0.709, 4.627, 11.541], [9.552, 8.743, 13.348], [5.701, 1.542, 8.076], [4.799, 1.932, 10.612], [1.819, 8.097, 9.804], [9.777, 0.232, 5.687], [0.874, 6.982, 10.533], [1.121, 2.605, 8.464], [9.728, 2.487, 13.371], [4.651, 5.591, 5.148], [5.046, 5.304, 8.302], [5.757, 1.38, 6.463], [9.915, 9.792, 9.669], [10.267, 6.33, 7.503], [8.674, 2.25, 12.176], [6.161, 8.542, 7.805], [0.676, 4.146, 8.308], [4.894, 9.536, 12.48], [8.3, 8.687, 6.136], [2.06, 7.514, 8.288], [2.782, 2.344, 6.072], [2.722, 8.328, 13.416], [6.246, 7.569, 5.362], [6.214, 5.723, 7.27], [9.204, 8.702, 10.622], [1.0, 9.512, 9.722], [10.334, 5.838, 10.955], [2.756, 3.814, 5.384], [6.211, 10.37, 5.988], [7.307, 2.258, 9.963], [10.495, 1.789, 7.623], [9.468, 9.701, 8.142], [2.093, 6.323, 5.979], [4.251, 1.66, 5.85], [5.77, 9.037, 10.134], [1.253, 2.382, 10.071], [7.107, 6.782, 9.915], [6.706, 8.83, 6.308], [8.045, 3.649, 6.004], [3.746, 8.22, 12.227], [5.598, 3.808, 12.323], [3.29, 5.213, 5.966], [7.244, 8.174, 12.219], [0.738, 2.408, 12.736], [4.726, 6.68, 9.098], [4.465, 2.696, 12.027], [5.513, 4.025, 9.186], [7.15, 0.219, 11.703], [9.288, 6.479, 12.052], [1.117, 7.121, 7.017], [8.12, 1.336, 10.992], [1.428, 1.684, 5.423], [7.371, 4.934, 5.176], [9.78, 4.975, 8.269], [1.437, 3.179, 11.485], [6.162, 5.963, 5.665], [6.855, 2.518, 6.027], [9.676, 9.382, 6.571], [8.59, 4.231, 7.444], [10.389, 1.69, 5.991], [6.031, 7.709, 9.205], [3.717, 4.89, 7.497], [0.492, 8.458, 6.326], [6.272, 9.354, 11.599], [9.378, 5.254, 9.794], [5.787, 2.435, 9.419], [8.877, 8.082, 12.065], [4.044, 9.282, 23.602], [4.12, 4.567, 17.74], [5.534, 3.344, 18.54], [6.086, 0.447, 17.977], [2.295, 2.882, 23.171], [2.296, 8.131, 23.169], [9.204, 2.76, 16.05], [7.547, 6.841, 23.538], [4.086, 5.665, 19.85], [4.044, 5.467, 22.071], [5.796, 8.13, 23.17], [4.077, 0.126, 15.818], [6.629, 5.743, 14.203], [7.617, 2.899, 19.788], [2.72, 3.265, 18.332], [0.549, 0.217, 22.07], [1.942, 8.554, 18.227], [2.528, 5.899, 17.733], [0.543, 4.032, 23.595], [5.794, 9.597, 21.782], [2.12, 1.748, 19.483], [5.974, 1.68, 19.508], [5.712, 7.077, 19.412], [0.478, 9.85, 17.788], [7.475, 4.35, 18.335], [7.451, 5.671, 19.963], [0.546, 6.843, 23.538], [4.047, 1.592, 23.544], [2.296, 4.346, 21.78], [7.584, 9.545, 18.245], [5.352, 0.172, 14.4], [9.298, 9.601, 21.778], [2.298, 1.619, 21.59], [9.299, 6.872, 21.584], [9.295, 2.88, 23.164], [0.546, 9.284, 23.595], [9.322, 1.789, 19.48], [7.543, 4.03, 23.591], [5.792, 1.618, 21.584], [7.547, 1.591, 23.535], [9.146, 6.98, 19.503], [2.476, 7.034, 19.423], [5.795, 6.869, 21.586], [6.469, 9.079, 14.678], [5.794, 2.88, 23.165], [9.295, 4.349, 21.776], [9.301, 1.621, 21.582], [0.545, 5.466, 22.069], [2.298, 6.868, 21.586], [7.546, 0.214, 22.069], [0.521, 2.962, 19.766], [4.046, 4.033, 23.597], [10.751, 9.513, 15.907], [7.545, 5.466, 22.069], [4.046, 0.215, 22.075], [0.575, 6.118, 19.853], [2.02, 0.733, 17.738], [4.694, 6.945, 12.144], [7.48, 3.792, 16.37], [4.026, 0.817, 19.808], [2.298, 9.595, 21.778], [9.297, 8.133, 23.166], [7.68, 0.394, 19.954], [4.045, 6.841, 23.541], [0.546, 1.591, 23.541], [5.793, 4.347, 21.775], [4.091, 8.24, 19.664], [7.546, 9.282, 23.595], [9.233, 3.236, 18.037], [0.536, 3.435, 16.181], [9.048, 5.789, 17.932], [9.153, 0.672, 17.602], [7.406, 8.158, 19.696], [5.803, 8.379, 17.73], [4.021, 9.822, 17.94], [9.79, 1.363, 14.561], [6.1, 3.622, 14.646], [9.635, 8.73, 18.777], [6.908, 1.312, 14.848], [9.135, 3.728, 14.204], [2.489, 2.06, 15.588], [0.937, 7.711, 14.639], [6.615, 7.219, 15.873], [4.44, 1.785, 13.38], [0.649, 4.478, 18.141], [4.27, 3.888, 15.903], [5.893, 5.791, 17.731], [0.498, 0.418, 19.863], [6.465, 5.839, 11.945], [8.187, 8.565, 16.587], [8.618, 9.989, 14.977]]}, "run_times": ["melt and quench of 2 cells with the learned potential PET-MAD, 64 runs (163 atoms): 2,127 to 6,183 s each on 4 vCPUs (AMD EPYC, Intel Xeon).", "r²SCAN relaxation in VASP, 128 runs (163 atoms): 764 to 6,133 s each on 16 vCPUs (AMD EPYC, Intel Xeon).", "HSE06 single point in VASP, 4 runs (163 atoms): 1,410 to 1,821 s each on 16 vCPUs (AMD EPYC, Intel Xeon)."]}